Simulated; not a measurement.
{"formula": "U2RhSi3", "space_group": "P6/mmm", "property": "altermagnetism and spin splitting", "method": {"name": "r²SCAN", "program": "dft", "known_error": "Its classing of a given order agreed with a second analysis for all 137 antiferromagnets in our tests, so it is as sure as the calculated order and structure."}, "notes": ["These values belong to the calculated collinear order, which may well not be the real one, and another order would have others.", "The values leave out spin–orbit coupling.", "The remaining notes are on the crystal's structure and ground state.", "A partly filled 5f shell has several states in r²SCAN, and a calculation can end in one that is up to 0.1 eV per atom above the lowest, with another gap and another ranking of the magnetic orders. In our tests, r²SCAN's volumes for metals with moments on uranium ran from 4% too small to 7% too large.", "The moments on uranium are the spins alone, without the orbital moment, which opposes the spin and is usually as large or larger. The real moments on uranium, and their order, may be quite different, and in many such metals they vanish.", "DFT can miss strong correlation in the 5f bands of uranium, so the real states at the Fermi level may be quite different.", "r²SCAN can give a metal moments that are too large, or that the real one lacks, and can choose the wrong order."], "caution": "The crystal's structure or ground state is in some doubt; see the notes after the results.", "values": {"is_altermagnet": false, "largest_spin_moment_within_a_sphere_μB": 2.33}, "structure": {"cell": {"a": 8.132, "c": 4.059}, "sites": [["U", "1a", 0, 0, 0], ["U", "3f", 0.5, 0, 0], ["Rh", "2d", "1/3", "2/3", 0.5], ["Si", "6m", 0.1652, 0.3304, 0.5]], "relaxed_in": "r²SCAN", "starting_structure": "a calculated one from the Open Quantum Materials Database"}, "ground_state": {"method": "r²SCAN", "program": "dft", "energy_above_hull_meV_per_atom": 0, "magnetic_order": "antiferromagnetic"}, "notes_on_the_results": {"notes": ["In the calculated order, spins are opposed in all of the U1–U1 pairs at 4.06 Å and in 7/9 of the U2–U2 pairs at 4.06 Å. An element's sites are numbered as they come in the structure. The real crystal's pattern can be another.", "It isn't an altermagnet, since a translation takes one spin's atoms to the other's, which makes the two spins' bands the same at every k-point. None of the orders that were searched is one.", "The remaining notes are on the crystal's structure and ground state.", "In its magnetic order, a distortion shifts atoms by up to 0.02 Å, which is averaged out in the structure that is given."]}}